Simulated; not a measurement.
{"formula": "Na2PtSe2", "space_group": "Cmc2_1", "property": "band gap", "method": {"name": "HSE06, without phonons or spin–orbit coupling, but for the values that name the coupling", "program": "dft", "known_error": "In our tests on nine compounds of Pd, Pt or Ir without moments, none an oxide, fluoride or chloride, HSE06 missed the measured gap by 0.3 eV on average, either way."}, "notes": ["HSE06's band edges were sought on its k-mesh, at points where the ground state's bands lie at or near their edges, and where its own levels pointed to a narrower gap. So a place that symmetry doesn't fix is usually taken from those bands, and is only rough.", "The change that spin–orbit coupling makes to the gap is from HSE06 made self-consistent with it.", "Coordinates of k are in the reciprocal axes of the conventional cell."], "values": {"band_gap_eV": 1.83, "gap_type": "indirect", "valence_top_at": "zone-boundary point k = (0, 1, 0)", "conduction_bottom_at": "near k = (0.25, 0.12, 0.01)", "least_direct_gap_eV": 2.4, "least_direct_gap_at": "near k = (0.22, 0.29, 0)", "band_gap_with_spin_orbit_eV": 1.82, "least_direct_gap_with_spin_orbit_eV": 2.28}, "structure": {"cell": {"a": 3.709, "b": 10.743, "c": 11.309}, "sites": [["Na", "4a", 0, 0.0619, 0], ["Na", "4a", 0, 0.3255, 0.2285], ["Pt", "4a", 0, 0.3632, 0.8819], ["Se", "4a", 0, 0.051, 0.2609], ["Se", "4a", 0, 0.2225, 0.5029]], "relaxed_in": "r²SCAN", "starting_structure": "a calculated one from the Materials Project"}, "ground_state": {"method": "r²SCAN", "program": "dft", "energy_above_hull_meV_per_atom": 0, "band_gap_eV": 1.15, "band_gap_with_spin_orbit_eV": 1.13, "magnetic_order": "none"}, "notes_on_the_results": {"notes": ["The remaining notes are on the crystal's structure and ground state.", "An estimate puts this formula's other structure higher. It rests on a stored DFT result in the DFT code's r²SCAN+rVV10, shifted by a fit to the scale of the DFT code's r²SCAN. Only the shift depends on a structure that a learned potential relaxed."]}, "run_times": {"this_property": ["HSE06 single point with band energies, 2 runs (10 atoms): 42 s (24 k-points, bands at 2 k-points) and 3.2 min (96 k-points, bands at 4 k-points) on 16 vCPUs.", "HSE06+SOC single point with band energies (10 atoms, 24 k-points, bands at 2 k-points): 3.5 min on 16 vCPUs (Intel Xeon).", "Together these used 2.0 vCPU-hours."]}}